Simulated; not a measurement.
{"what": "The passage of one Na atom through graphene with a four-atom hole (one C and its three neighbours) whose 6 rim atoms each carry one H.", "series": ["Metals through graphene with a four-atom hole (one C and its three neighbours) whose 6 rim atoms each carry one H (the metal changes)", "Na through openings in graphene (the opening changes)"], "method": "Plane-wave PAW DFT in our DFT code, with a smooth cutoff about 510 eV, Gaussian smearing of 0.05 eV, a dipole correction and a search for lower electronic states at each minimum and top. Structures, and every value that names no other method, are from r²SCAN+rVV10 on a shifted 2×2 k-mesh, at its own lattice constant. The values of HSE06+rVV10, rev-vdW-DF2, RPBE are single points at those structures, and not their own minima or saddles. HSE06's rVV10 has our DFT code's own fitted damping. RPBE has no dispersion. Each value under energies includes the change that r²SCAN+rVV10 gave on a shifted 4×4 k-mesh. The periodic cell is neutral, with one guest, and the sheet free-standing, with no substrate, metal film or field. Energies are static, with no zero-point or thermal terms, and with collinear spin and no spin–orbit coupling.", "search": "The learned potential PET-MAD-S 1.6 proposed the structures: it dropped the atom on up to ten spots of each face (or of one, where they're alike) and put it at 16 random places in the sheet, all within 3.0 Å of the defect's middle, and relaxed 5 ways through, of which 1 had its minima relaxed in DFT. The minima and tops given here were then relaxed in r²SCAN+rVV10, with every atom free and the cell fixed, the tops by a climbing elastic band. The atom was also dropped into the widest channel in r²SCAN+rVV10 itself. The path is the lowest over all those hops, which may be joined through copies by symmetry. Hops that looked far lower than the highest weren't climbed. No path was tried on which the atom stays behind in place of one of the sheet's, so a lower route may exist. The landings and the path were chosen on the coarser k-mesh. In choosing the deepest minimum, one more within 0.15 eV of the lowest was also compared on the finer one.", "lab_check": "The barriers are unchecked, as we found no measured one for a metal's passage through a known opening. Against related measurements, mostly on supported sheets or bulk crystals, r²SCAN+rVV10 missed two of our marks. Taking a top under the free atom's energy plus 0.3 eV as passable, it gave 4 of 5 reported outcomes (3 of them inferred with DFT's help), but not the only one that was blocked, Au at bilayer silica. For K on graphene it gave a binding 46% (0.46 eV) stronger, and a height just over 7% lower, than those on graphite, against marks of 25% and 7%. It met our marks on 6 bond lengths in graphene's holes (1.2% off on average; 4 are EXAFS fits of N-doped carbon powders) and on adatoms' sites and magnetism (5 of 6 right, but not Co's site).", "known_errors": "The search can miss a lower path or minimum. A second one, with other random starts and twice the effort, moved 5 of 58 random cases' barriers by over 0.1 eV: one down by 0.4 eV (53%), and four up by 8 to 14%. Another learned potential led DFT to a barrier over 0.1 eV lower in 2 of 27 (by 4 to 5%), and to such a deeper minimum in 1 of 28 (by 7% of its binding). Cells about twice as large moved 10 barriers by 0.05 eV on average (1.5% of their mean, but 45% of the smallest), and their binding energies by up to 7%, though the cases that depend most on the k-mesh weren't among them. In 4 cases VASP, on the same structures, differed by up to 0.02 eV in the barrier (at most 8%) and up to 0.13 eV in the binding energy (29% of that one).", "definitions": "A minimum counts if the guest has pulled none of the sheet's atoms from its place and lies within 3.8 Å of the defect's axis, or else only where no other was found. A landing is the lowest such one that an atom dropped from that side relaxed into, which can lie within the sheet, or at which the proposed paths stopped at over 0.5 Å from the middle on that side, if the way from there has the same top. A barrier is the path's top over that landing, so it leaves out the energy to get away again afterwards. The binding energy is the free atom's and the empty sheet's, less that of the deepest minimum that counts, which needn't lie on the path. A height is over the sheet's middle plane, as that lies about the atom. The solid metal is bcc Na.", "empty_sheet": {"cell": "C68H6", "unstrained_lattice_constant_A": 2.455, "faces_are_alike": true, "widest_straight_channel_radius_to_the_nuclei_A": 1.66, "buckling_A": 1.85, "cell_moment_muB": {"r²SCAN+rVV10": 2.0, "HSE06+rVV10": 2.0, "rev-vdW-DF2": 2.0, "RPBE": 2.0}, "work_function_of_the_upper_face_eV": 4.23, "about": "This is the lowest form that was found from starts near the plain cut. One whose atoms have hopped to other sites could be lower.", "largest_move_as_the_opening_relaxed_A": 1.59}, "free_atom_moment_muB": {"r²SCAN+rVV10": 1.0, "HSE06+rVV10": 1.0, "rev-vdW-DF2": 1.0, "RPBE": 1.0}, "energies": {"barrier_from_above_eV": {"r²SCAN+rVV10": 0.64, "HSE06+rVV10": 0.73, "rev-vdW-DF2": 0.63, "RPBE": 0.66}, "binding_energy_eV": {"r²SCAN+rVV10": 1.41, "HSE06+rVV10": 1.35, "rev-vdW-DF2": 1.32, "RPBE": 1.05}, "top_over_the_free_atom_eV": {"r²SCAN+rVV10": -0.77, "HSE06+rVV10": -0.63, "rev-vdW-DF2": -0.68, "RPBE": -0.39}, "deepest_minimum_over_the_solid_metal_eV": {"r²SCAN+rVV10": -0.28}, "top_over_the_solid_metal_eV": {"r²SCAN+rVV10": 0.36}, "deepest_minimum_over_an_adatom_on_the_perfect_sheet_eV": {"r²SCAN+rVV10": -0.49, "HSE06+rVV10": -0.56, "rev-vdW-DF2": -0.61, "RPBE": -0.61}, "top_over_an_adatom_on_the_perfect_sheet_eV": {"r²SCAN+rVV10": 0.15, "HSE06+rVV10": 0.17, "rev-vdW-DF2": 0.03, "RPBE": 0.05}}, "agreement": {"barrier_from_above": "The 4 functionals span 0.10 eV (16% of r²SCAN+rVV10's value), and agree on the sign.", "binding_energy": "The 4 functionals span 0.36 eV (26% of r²SCAN+rVV10's value), and agree on the sign.", "top_over_the_free_atom": "The 4 functionals span 0.38 eV (49% of r²SCAN+rVV10's value), and agree on the sign."}, "rates": {"about": "log₁₀ of the passages a second of an atom at the upper landing, by Arrhenius's law with an assumed, and not calculated, attempt frequency of 10¹³ per second. It leaves out getting away on the far side, and the atom's leaving by easier ways.", "at_100_C": {"r²SCAN+rVV10": 4.4, "HSE06+rVV10": 3.1, "rev-vdW-DF2": 4.5, "RPBE": 4.1, "spread_in_decades": 1.4}, "at_400_C": {"r²SCAN+rVV10": 8.2, "HSE06+rVV10": 7.5, "rev-vdW-DF2": 8.3, "RPBE": 8.1, "spread_in_decades": 0.7}}, "landing_from_above": {"height_A": 1.97, "nearest_neighbours_A": {"H": [2.51], "C": [2.52, 2.57, 2.62, 2.68, 2.68]}, "guest_hirshfeld_moment_muB": 0.0, "guest_bader_charge_e": 0.91, "largest_move_of_a_sheet_atom_A": 1.02, "cell_moment_muB": {"r²SCAN+rVV10": 1.0, "HSE06+rVV10": 1.0, "rev-vdW-DF2": 0.99, "RPBE": 1.0}, "work_function_of_the_upper_face_eV": 3.47}, "top_of_the_path": {"height_A": 0.07, "nearest_neighbours_A": {"H": [1.98, 2.0, 2.07, 2.09], "C": [2.49, 2.5]}, "guest_hirshfeld_moment_muB": 0.01, "guest_bader_charge_e": 0.88, "largest_move_of_a_sheet_atom_A": 0.41, "cell_moment_muB": {"r²SCAN+rVV10": 1.0, "HSE06+rVV10": 1.0, "rev-vdW-DF2": 1.0, "RPBE": 1.0}, "work_function_of_the_upper_face_eV": 4.05, "energy_of_bending_the_sheet_alone_eV": 0.35}, "path": {"about": "From above to below, in r²SCAN+rVV10, without the finer mesh. Energies count from the landing from above, and the images' include the smearing's entropy.", "steps": [{"minimum_eV": 0.0, "height_A": 1.97, "nearest_neighbours_A": {"H": [2.51], "C": [2.52, 2.57, 2.62, 2.68, 2.68]}}, {"hop": "climbed", "top_eV": 0.64, "images_height_A": [1.97, 1.83, 1.37, 0.8, 0.07, -0.59, -1.4, -1.82, -1.97], "images_eV": [0.0, 0.08, 0.22, 0.49, 0.64, 0.54, 0.19, 0.07, 0.0], "images_cell_moment_muB": [1.0, 1.0, 1.0, 1.0, 1.0, 1.0, 1.0, 1.0, 1.0]}, {"minimum_eV": 0.0, "height_A": -1.97, "nearest_neighbours_A": {"H": [2.51], "C": [2.52, 2.57, 2.62, 2.68, 2.68]}}], "crosses_this_far_from_the_axis_A": 0.3}, "structures": {"about": "Cartesian positions in Å, from r²SCAN+rVV10, of the guest and of 24 of the sheet's atoms about its way.", "cell": [[14.728, 0.0, 0.0], [-7.364, 12.755, 0.0], [0.0, 0.0, 14.0]], "empty": ["C -1.37 2.21 0.92", "C -1.26 3.55 0.54", "C 1.23 -2.29 -0.92", "C 2.45 -2.87 -0.54", "C 2.52 0.05 -0.02", "C 3.68 -0.70 -0.20", "C 1.30 2.16 0.02", "C 2.51 1.45 0.00", "C 1.24 3.54 0.20", "C -3.67 -0.69 0.25", "C -3.65 -2.11 0.00", "C -2.43 -2.83 -0.25", "C -2.55 0.05 0.67", "C -3.72 2.15 0.33", "C -2.54 1.46 0.68", "C 0.00 -4.30 -0.33", "C -1.23 -2.23 -0.67", "C -0.01 -2.93 -0.68", "H -1.23 -1.19 -0.97", "H -1.65 -0.47 0.97", "H -0.54 1.70 1.38", "H 0.41 1.59 -0.18", "H 1.58 -0.44 0.17", "H 1.20 -1.31 -1.38"], "landing_from_above": ["Na 1.87 -1.49 1.35", "C -1.32 2.18 0.77", "C -1.24 3.55 0.46", "C 1.20 -2.37 -1.03", "C 2.45 -2.90 -0.66", "C 2.53 0.12 -0.54", "C 3.68 -0.68 -0.46", "C 1.32 2.22 -0.31", "C 2.52 1.50 -0.29", "C 1.24 3.56 0.06", "C -3.67 -0.69 0.27", "C -3.66 -2.11 0.05", "C -2.44 -2.85 -0.19", "C -2.53 0.04 0.62", "C -3.72 2.15 0.39", "C -2.51 1.45 0.63", "C -0.01 -4.31 -0.21", "C -1.25 -2.28 -0.67", "C -0.03 -2.97 -0.66", "H -1.26 -1.26 -1.04", "H -1.60 -0.48 0.84", "H -0.43 1.65 1.08", "H 0.43 1.70 -0.64", "H 1.58 -0.26 -0.83", "H 1.13 -1.50 -1.66"], "top_of_the_path": ["Na -0.24 -0.15 0.07", "C -1.39 2.21 1.01", "C -1.26 3.56 0.60", "C 1.22 -2.30 -1.00", "C 2.45 -2.87 -0.60", "C 2.55 0.05 -0.05", "C 3.71 -0.69 -0.27", "C 1.32 2.18 0.07", "C 2.51 1.45 0.00", "C 1.25 3.55 0.27", "C -3.69 -0.70 0.28", "C -3.66 -2.11 0.01", "C -2.44 -2.84 -0.26", "C -2.61 0.04 0.81", "C -3.71 2.15 0.33", "C -2.55 1.45 0.76", "C 0.01 -4.29 -0.33", "C -1.27 -2.27 -0.77", "C -0.02 -2.92 -0.74", "H -1.37 -1.30 -1.25", "H -1.84 -0.54 1.32", "H -0.55 1.75 1.52", "H 0.38 1.73 -0.18", "H 1.70 -0.54 0.21", "H 1.23 -1.34 -1.50"]}, "run_times": ["relaxation with r²SCAN+rVV10 in our DFT code (2 atoms): 4 s on 8 vCPUs (AMD EPYC).", "starting structures, relaxed by the learned potential PET-MAD-S 1.6 (74 atoms): 132 s on 4 vCPUs (AMD EPYC).", "r²SCAN+rVV10 relaxations in our DFT code, with searches for lower electronic states, 16 runs (74 to 75 atoms): 137 to 462 s each on 16 vCPUs (AMD EPYC, Intel Xeon).", "a search for resting places and paths, by the learned potential PET-MAD-S 1.6 (75 atoms): 368 s on 8 vCPUs (AMD EPYC).", "r²SCAN+rVV10 climbing elastic band in our DFT code, with a search for lower electronic states at its top (75 atoms): 1,353 s on 16 vCPUs (AMD EPYC).", "single points in our DFT code, with searches for lower electronic states, by r²SCAN+rVV10, rev-vdW-DF2, RPBE, 5 runs (1 to 75 atoms): 56 to 772 s each on 16 vCPUs (AMD EPYC, Intel Xeon Platinum 8259CL).", "HSE06+rVV10 single point in our DFT code, started from r²SCAN+rVV10's, with searches for lower electronic states, 4 runs (1 to 75 atoms): 15 to 47 s each on one H200.", "single points in our DFT code, with searches for lower electronic states, by r²SCAN+rVV10 (74 atoms): 183 s on 16 vCPUs (AMD EPYC).", "r²SCAN+rVV10 relaxation of the solid metal in our DFT code (1 atoms): 18 s on 8 vCPUs (AMD EPYC)."]}